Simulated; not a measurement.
{"formula": "AgInGeTe4", "space_group": "I-4", "property": "point defect", "of": {"defect": "Ag on In's site"}, "method": {"name": "HSE06 supercell at one k-point, with the atoms held where r²SCAN+rVV10 left them after a search in PBEsol, and corrected for its size", "program": "VASP 6.6.1, with our DFT code for the band gap and the permittivities, and pydefect 0.10.1 for the correction"}, "notes": ["Charges from 0 to −4 were calculated, in a supercell of 56 atoms whose images lie 12.3 Å apart. There, at one mean-value k-point, away from Γ, VASP relaxed 15 defect structures with PBEsol, and then, with r²SCAN+rVV10, the best at each charge that the defect held. A relaxation stops, often at its first step in the second functional, once it is predicted to gain under 4 meV more in the first or 8 meV in the second, and that gain is counted. One that runs out of steps may have up to 50 meV left. The size correction (after Kumagai and Oba) uses a static permittivity of 13.3 to 14.3 by axis.", "Each charge's spin was chosen at a k-point that splits degenerate levels, and in PBEsol unless another came close there, so a higher one may be the true one. Only the nearest neighbours are listed, so longer bonds may be left out.", "The remaining notes are on the crystal's structure and ground state.", "r²SCAN+rVV10 puts Cu's and Ag's filled d levels too high, so such a compound's gap is typically 0.6 to 1.1 eV too narrow, and can close.", "With spin–orbit coupling a gap in r²SCAN+rVV10 is usually too narrow, so it needn't be nearer the real one than the gap without."], "caution": "Some of these results are doubtful; see the notes after them.", "values": {"host_band_gap_eV": 1.35, "stable_charges": [0, -1, -2], "further_charges_may_be_stable": true, "transition_levels": [{"charges": "0/-1", "above_valence_band_eV": null, "below_conduction_band_eV": null}, {"charges": "-1/-2", "above_valence_band_eV": null, "below_conduction_band_eV": null}]}, "structure": {"cell": {"a": 6.145, "c": 11.901}, "sites": [["Ag", "2a", 0, 0, 0], ["In", "2c", 0, 0.5, 0.25], ["Ge", "2b", 0, 0, 0.5], ["Te", "8g", 0.2054, 0.2677, 0.6329]], "relaxed_in": "r²SCAN+rVV10", "starting_structure": "a guess, made by putting other elements into another crystal's structure, and relaxing or resizing it with learned potentials"}, "ground_state": {"method": "r²SCAN+rVV10", "program": "our DFT code", "energy_above_hull_meV_per_atom": 0, "magnetic_order": "none"}, "notes_on_the_results": {"notes": ["VASP then ran HSE06 on three of the defect's structures and on the perfect cell, with the atoms held. Those are the states that were stable in r²SCAN or might become so, with any other spin that lay lowest in PBEsol but that neither of the two could hold, and the hybrid hasn't tested any other charge. The valence-band top is the perfect cell's highest level, moved by r²SCAN's step from its k-point to the true top, and the gap of 1.3 eV is HSE06's by our DFT code. These values leave out spin–orbit coupling, which narrows the ground state's gap by 0.24 eV.", "A carrier is widely spread in the hybrid. In so small a cell its exchange with itself and the size correction then make its level too deep, so that isn't settled. In our tests such acceptors came out 0.15 to 0.35 eV deeper than measured.", "As the Fermi level rises through the gap, the defect's charge goes from 0 to −1, then −2. (0/−1) isn't settled, and came out 0.18 eV above the valence-band top and 1.17 eV below the conduction-band bottom. (−1/−2) isn't settled, and came out 0.51 eV above the valence-band top and 0.84 eV below the conduction-band bottom. No positive state was found to be stable in the gap.", "Counting from the valence-band top, the study from r²SCAN+rVV10's energies, in the same gap, has (0/−1) at 0.14 eV; (−1/−2) at 0.42 eV.", "At a charge of −2, it has 4 Te at 2.77 Å, where In had 4 Te at 2.82 Å. At a charge of −1, with one unpaired electron and 43% of the atoms' spin on two Te, it has 4 Te at 2.76 Å, where In had 4 Te at 2.82 Å. At a charge of 0, it has 4 Te at 2.74 to 2.78 Å, where In had 4 Te at 2.82 Å.", "At a charge of 0 and −1 a carrier has a wide orbital, which in so small a cell gains up to 0.07 eV too much by exchange with itself, so it may be bound that much less.", "Where Ag has a partly filled d or f shell, its levels are less sure, since its structures and spins come from semilocal functionals, and a hybrid too can misplace such a shell. No run was made at a positive charge, since the search stops where PBEsol shows no level of the defect's own for more holes, so such a state isn't ruled out."], "on_the_method": {"known_error": "This sort of defect wasn't checked systematically, but donors' levels deeper than 0.1 eV were 0.3 eV from measured ones on average, and anion vacancies' 0.5 eV."}}, "run_times": {"this_property": ["Our DFT code, r²SCAN single point, 2 runs (7 atoms): 10 s (4×4×4 k-mesh) and 28 s (200 k-points) on 4 vCPUs (AMD EPYC).", "Our DFT code, r²SCAN single point with band energies, 2 runs (7 atoms, 5×5×5 k-mesh): 14 s (bands at 6 k-points) and 27 s (bands at 87 k-points) on 4 vCPUs (AMD EPYC).", "Our DFT code, HSE06 single point with band energies (7 atoms, 75 k-points, bands at 2 k-points): 72 s on 16 vCPUs (AMD EPYC).", "Our DFT code, HSE06 single point (7 atoms, 75 k-points): 80 s on 16 vCPUs (AMD EPYC).", "Our DFT code, r²SCAN single point with band energies (7 atoms, 75 k-points, bands at 4 k-points): 8 s on 4 vCPUs (AMD EPYC).", "Our DFT code, r²SCAN DFPT Γ-point phonons, permittivity and Born charges with their ground state (7 atoms, 5×5×5 k-mesh, 7×7×7 k-mesh for the density and further k-points of its own for the field's response): 2.8 min on 16 vCPUs (AMD EPYC).", "pydefect, finite-size charge corrections, 16 runs: 2 s each on 4 vCPUs, summing to 32 s.", "Its runs, timed or not, include those on the perfect crystal, and the semilocal search for the defect's structures."]}}